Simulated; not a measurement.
{"material": "amorphous SiO₂/largely crystalline HfO₂ with an oxide layer of 75% Na and 25% Mo", "family": "dipole layers between amorphous silica and largely crystalline hafnia", "design": {"dopant": "Na", "codopant": "Mo", "share": 25}, "added_cations_1e14_per_cm2": {"Mo": 1.81, "Na": 5.44}, "method": "Learned potentials made this structure. NEP89 quenched the two films, and PET-MAD relaxed them, and then, with every mass set to 25 u, melted the middle of the stack at 5000 K, held it at 3200 K for 4.5 ps, cooled it to 1400 K in 9 ps and then to 100 K, and relaxed it. r²SCAN at 500 eV (PAW, Γ point, dipole correction) then relaxed it for up to 12 steps, towards 0.12 eV/Å. Atoms tagged 0 stayed where the potentials put them, and those tagged 2 moved as one body. The undoped stacks' and crystalline oxides' values were calculated beforehand in the DFT code, with the same PAW files. A threshold shift is the vacuum step of a blank, which is the same stack with a layer of HfO₂, less this stack's.", "check_against_measurements": "This method missed its check: for six elements, differences between mean shifts were 0.32 V off, where 0.25 was allowed and predicting no change gives 0.44. That supports a large change's direction, and not its size. The other quantities are unchecked. No measured shift was compared for Mo. No measured shift was compared for Na.", "limits": "There is no silicon channel, gate metal or fixed charge, and the layer was put at the interface by hand. The potentials have no explicit long-range electrostatics. PET-MAD's energies favour large dipoles more than r²SCAN's do, so it probably exaggerates differences between layers. The slab's free faces can set its gap. The melt's height is fixed by an assumed volume for each oxide, which the added thickness mostly repeats.", "note": "This is one small glass. Its step scatters from glass to glass by 0.6 to 1.2 V, depending on the layer, so only the mean of many is a prediction. A state's shares are as the DFT code divides it among the atoms, and another division would give other shares.", "zero_of_the_shifts": "The blank only adds HfO₂ to HfO₂, which should shift nothing, yet its vacuum step lies 0.26 ± 0.05 V from that of the stack with no layer, for an unknown cause. So the zero of these shifts is unsure by about that much, and those from the blank were mostly more negative than the measured ones.", "threshold_shift_of_all_cells_V": {"mean": -1.388, "standard_error": 0.07, "cells": 127, "mean_from_the_stack_with_no_layer": -1.122}, "r2SCAN": {"vacuum_step_hafnia_less_silica_eV": 0.262, "slab_gap_eV": 2.285, "highest_filled_state_shares": {"Si": 0.0, "O": 0.95, "Hf": 0.05, "Na": 0.0, "Mo": 0.0}, "lowest_empty_state_shares": {"Si": 0.01, "O": 0.39, "Hf": 0.01, "Na": 0.01, "Mo": 0.59}, "threshold_shift_V": -2.04, "largest_force_left_eV_per_angstrom": 0.186, "dopants": {"Mo": {"effective_coordination_number": 3.82, "oxygen_bond_angstrom": 1.788, "share_of_its_oxygens_on_Si": 0.25, "share_of_its_oxygens_on_Hf": 0.5}, "Na": {"effective_coordination_number": 3.78, "oxygen_bond_angstrom": 2.349, "share_of_its_oxygens_on_Si": 0.5, "share_of_its_oxygens_on_Hf": 0.45}}, "Si_O_Si_bridges": 45, "oxygens_on_one_Si": 6, "O_O_bonds": 0}, "structure_from_the_learned_potentials": {"cell_angstrom": [10.5, 10.5, 29.0], "elements": "Si O O Si O O O O O O O O O O Si O O O O Si O Si O Si O O O Si O O Si O Si Si O O O O O Si O O Si Si Si Si Si O O O O O O Si Si O O O Si Si Si Si O O O O O O Si Si O O O O O Hf O O Hf Hf O O O Hf Hf O Hf O Hf O O Hf O O O O O O O O O O Hf Hf O Hf O Hf Hf Hf O O Hf O O O O O O O O Hf O O O O O O Hf O O Hf O Hf Hf O Hf O Hf Hf Hf O O O Na O O O Na Na O O O Na Mo O O Na Mo O Na", "tags": "01100000110010110111111101010010011001101110101111100110110000110000011012222112121222122211122222122121112111112111221112112121122211112221212211111111111111111", "positions_angstrom": [[5.218, 5.362, 8.202], [2.439, 6.678, 14.351], [7.98, 3.739, 9.636], [4.324, 3.213, 6.313], [1.137, 1.319, 6.128], [6.629, 0.207, 6.331], [0.399, 10.289, 8.283], [4.559, 6.758, 7.643], [1.646, 5.31, 9.492], [1.244, 6.206, 11.944], [2.836, 3.386, 5.671], [2.194, 7.564, 6.859], [0.854, 7.948, 10.018], [7.838, 1.337, 8.448], [1.481, 3.669, 9.377], [9.681, 5.812, 10.291], [4.456, 1.588, 6.442], [8.553, 1.284, 10.933], [6.233, 6.953, 11.717], [0.575, 0.782, 13.378], [5.118, 5.514, 9.804], [4.326, 9.919, 9.609], [2.282, 2.925, 10.542], [5.671, 2.787, 12.006], [0.028, 6.51, 5.71], [10.399, 3.41, 9.559], [10.154, 7.907, 7.864], [0.76, 6.372, 10.423], [5.563, 3.87, 5.437], [4.366, 4.037, 7.735], [0.329, 3.776, 14.363], [4.326, 9.26, 6.49], [7.028, 4.199, 6.138], [9.329, 4.58, 9.244], [9.235, 9.402, 10.112], [3.38, 8.829, 8.855], [7.637, 2.713, 6.347], [3.375, 0.454, 10.418], [1.885, 0.972, 12.392], [1.472, 2.885, 6.407], [5.245, 9.153, 10.676], [7.519, 9.4, 11.99], [6.072, 8.612, 12.006], [0.607, 7.782, 6.54], [2.316, 5.676, 13.055], [0.201, 0.11, 6.661], [8.795, 10.25, 11.436], [5.98, 4.38, 11.912], [9.711, 4.845, 14.014], [6.272, 2.471, 13.499], [5.205, 8.79, 13.291], [1.792, 2.91, 7.999], [9.182, 0.542, 6.35], [5.2, 5.714, 11.418], [7.677, 2.118, 9.862], [9.522, 5.233, 7.76], [4.139, 2.32, 12.153], [0.44, 3.495, 15.962], [10.381, 8.952, 9.096], [7.81, 1.194, 6.846], [5.103, 0.162, 6.883], [3.623, 8.076, 7.429], [0.002, 2.266, 13.704], [6.226, 2.117, 10.632], [5.194, 0.178, 8.491], [0.514, 9.245, 5.826], [6.644, 5.122, 7.434], [0.252, 3.848, 5.934], [9.777, 5.136, 6.173], [2.886, 1.691, 11.358], [1.808, 4.246, 13.632], [8.309, 4.967, 5.451], [9.076, 4.68, 17.901], [5.572, 8.466, 21.739], [5.573, 5.747, 21.554], [2.075, 7.002, 23.136], [2.074, 5.748, 21.554], [9.095, 2.17, 17.843], [9.066, 5.995, 19.42], [5.57, 1.746, 23.128], [7.332, 9.833, 19.886], [3.82, 0.453, 23.492], [3.812, 9.835, 19.856], [7.321, 9.584, 22.024], [0.322, 4.339, 22.042], [2.069, 3.221, 21.746], [5.584, 0.765, 19.421], [7.319, 2.893, 23.562], [9.069, 1.746, 23.13], [9.072, 3.224, 21.749], [0.296, 7.141, 19.605], [3.866, 3.347, 18.231], [8.984, 7.413, 17.834], [7.321, 8.148, 23.558], [2.065, 0.498, 21.541], [9.076, 5.752, 21.56], [9.069, 0.499, 21.541], [2.074, 8.468, 21.738], [3.851, 7.144, 19.64], [0.32, 2.893, 23.563], [5.57, 0.495, 21.54], [3.82, 1.883, 19.69], [3.822, 4.336, 22.034], [0.398, 3.399, 18.049], [0.326, 4.618, 19.835], [5.563, 6.002, 19.377], [3.823, 8.15, 23.557], [2.073, 6.012, 19.406], [9.124, 0.768, 19.388], [0.304, 8.572, 18.157], [2.048, 9.935, 17.897], [3.859, 4.603, 19.882], [5.573, 7.0, 23.137], [7.257, 3.23, 16.068], [7.284, 7.135, 19.686], [2.148, 4.656, 17.947], [7.319, 0.452, 23.497], [3.825, 5.705, 23.509], [5.58, 9.904, 17.915], [5.606, 2.18, 17.973], [5.816, 5.164, 14.642], [3.823, 9.584, 22.02], [7.334, 4.604, 19.88], [5.587, 4.654, 17.895], [7.323, 5.705, 23.514], [0.312, 8.169, 15.912], [9.073, 8.471, 21.746], [9.034, 9.919, 17.84], [2.07, 0.784, 19.401], [5.572, 3.22, 21.743], [0.33, 5.705, 23.518], [2.069, 1.746, 23.129], [0.99, 0.084, 14.777], [7.363, 3.318, 18.256], [7.292, 8.603, 18.298], [3.202, 8.997, 15.602], [0.324, 9.586, 22.022], [0.317, 0.451, 23.498], [9.075, 7.003, 23.143], [3.802, 8.614, 18.217], [7.322, 4.338, 22.04], [7.378, 1.852, 19.694], [3.82, 2.894, 23.558], [0.327, 8.149, 23.556], [3.284, 9.338, 12.27], [9.909, 10.429, 12.59], [5.569, 7.447, 17.758], [4.329, 3.057, 15.812], [2.73, 0.911, 16.006], [9.448, 5.925, 15.998], [3.772, 5.751, 12.22], [2.093, 7.444, 17.883], [1.411, 8.699, 13.144], [9.6, 1.094, 15.953], [5.855, 3.494, 15.057], [2.169, 2.155, 17.804], [0.293, 9.84, 19.838], [8.309, 5.438, 12.446], [1.703, 8.434, 14.826], [0.362, 1.898, 19.563], [4.846, 7.328, 14.989]]}, "structure_after_r2SCAN": {"cell_angstrom": [10.5, 10.5, 29.0], "elements": "Si O O Si O O O O O O O O O O Si O O O O Si O Si O Si O O O Si O O Si O Si Si O O O O O Si O O Si Si Si Si Si O O O O O O Si Si O O O Si Si Si Si O O O O O O Si Si O O O O O Hf O O Hf Hf O O O Hf Hf O Hf O Hf O O Hf O O O O O O O O O O Hf Hf O Hf O Hf Hf Hf O O Hf O O O O O O O O Hf O O O O O O Hf O O Hf O Hf Hf O Hf O Hf Hf Hf O O O Na O O O Na Na O O O Na Mo O O Na Mo O Na", "tags": "01100000110010110111111101010010011001101110101111100110110000110000011012222112121222122211122222122121112111112111221112112121122211112221212211111111111111111", "positions_angstrom": [[5.218, 5.362, 8.202], [2.44, 6.585, 14.256], [8.038, 3.735, 9.623], [4.324, 3.213, 6.313], [1.137, 1.319, 6.128], [6.629, 0.207, 6.331], [0.399, 10.289, 8.283], [4.559, 6.758, 7.643], [1.642, 5.423, 9.366], [1.277, 6.239, 11.869], [2.836, 3.386, 5.671], [2.194, 7.564, 6.859], [0.859, 8.01, 10.021], [7.838, 1.337, 8.448], [1.544, 3.776, 9.334], [9.691, 5.871, 10.26], [4.456, 1.588, 6.442], [8.691, 1.292, 10.879], [6.199, 7.024, 11.614], [0.639, 0.79, 13.158], [5.132, 5.509, 9.779], [4.27, 9.965, 9.614], [2.492, 3.175, 10.473], [5.72, 2.815, 12.061], [0.028, 6.51, 5.71], [10.481, 3.478, 9.612], [10.154, 7.907, 7.864], [0.769, 6.428, 10.373], [5.563, 3.87, 5.437], [4.366, 4.037, 7.735], [0.395, 3.723, 14.099], [4.326, 9.26, 6.49], [7.028, 4.199, 6.138], [9.371, 4.604, 9.26], [9.166, 9.374, 10.017], [3.38, 8.829, 8.855], [7.637, 2.713, 6.347], [3.313, 0.64, 10.153], [1.863, 1.116, 12.136], [1.472, 2.885, 6.407], [5.141, 9.333, 10.805], [7.535, 9.454, 11.89], [6.096, 8.664, 11.98], [0.607, 7.782, 6.54], [2.349, 5.631, 12.926], [0.201, 0.11, 6.661], [8.837, 10.241, 11.354], [6.003, 4.404, 11.852], [9.837, 4.849, 13.771], [6.237, 2.605, 13.585], [5.488, 8.828, 13.401], [1.792, 2.91, 7.999], [9.182, 0.542, 6.35], [5.218, 5.74, 11.376], [7.741, 2.122, 9.872], [9.522, 5.233, 7.76], [4.214, 2.198, 12.114], [0.626, 3.425, 15.662], [10.381, 8.952, 9.096], [7.81, 1.194, 6.846], [5.103, 0.162, 6.883], [3.623, 8.076, 7.429], [-0.055, 2.227, 13.477], [6.343, 2.114, 10.724], [5.194, 0.178, 8.491], [0.514, 9.245, 5.826], [6.644, 5.122, 7.434], [0.252, 3.848, 5.934], [9.777, 5.136, 6.173], [2.934, 1.808, 11.188], [1.875, 4.15, 13.365], [8.309, 4.967, 5.451], [9.333, 4.751, 17.532], [5.814, 8.541, 21.314], [5.815, 5.822, 21.13], [2.317, 7.077, 22.712], [2.316, 5.823, 21.13], [9.34, 2.224, 17.503], [9.299, 6.088, 19.017], [5.812, 1.821, 22.703], [7.575, 9.901, 19.455], [4.062, 0.528, 23.068], [4.04, 9.912, 19.425], [7.563, 9.659, 21.6], [0.564, 4.414, 21.618], [2.311, 3.296, 21.321], [5.818, 0.839, 19.001], [7.561, 2.969, 23.138], [9.311, 1.821, 22.706], [9.314, 3.3, 21.325], [0.53, 7.224, 19.18], [4.052, 3.399, 17.814], [9.216, 7.483, 17.424], [7.563, 8.223, 23.134], [2.307, 0.573, 21.117], [9.318, 5.828, 21.136], [9.311, 0.574, 21.117], [2.316, 8.543, 21.314], [4.103, 7.219, 19.17], [0.562, 2.968, 23.139], [5.812, 0.57, 21.116], [4.072, 1.946, 19.27], [4.064, 4.411, 21.61], [0.609, 3.454, 17.734], [0.563, 4.712, 19.449], [5.801, 6.059, 18.893], [4.065, 8.225, 23.133], [2.306, 6.109, 18.985], [9.35, 0.814, 19.005], [0.522, 8.656, 17.74], [2.255, 10.027, 17.496], [4.17, 4.691, 19.417], [5.815, 7.075, 22.713], [7.613, 3.349, 15.746], [7.49, 7.215, 19.248], [2.363, 4.734, 17.56], [7.561, 0.527, 23.073], [4.067, 5.78, 23.085], [5.81, 9.967, 17.498], [5.859, 2.257, 17.524], [6.05, 5.304, 14.43], [4.065, 9.66, 21.596], [7.517, 4.697, 19.433], [5.865, 4.718, 17.262], [7.565, 5.78, 23.09], [0.496, 8.285, 15.499], [9.315, 8.546, 21.322], [9.256, 9.992, 17.416], [2.295, 0.847, 19.026], [5.814, 3.296, 21.319], [0.572, 5.781, 23.093], [2.311, 1.821, 22.705], [1.211, 0.125, 14.498], [7.649, 3.362, 17.878], [7.523, 8.677, 17.869], [3.492, 9.026, 15.39], [0.566, 9.662, 21.598], [0.559, 0.527, 23.074], [9.317, 7.078, 22.718], [4.023, 8.713, 17.779], [7.564, 4.414, 21.615], [7.598, 1.916, 19.308], [4.062, 2.969, 23.134], [0.569, 8.224, 23.132], [3.942, 10.316, 13.173], [10.02, 10.307, 12.45], [5.806, 7.499, 17.29], [4.32, 3.288, 15.622], [2.74, 1.085, 15.737], [9.751, 6.048, 15.655], [3.798, 5.735, 12.14], [2.306, 7.522, 17.44], [2.09, 8.825, 12.901], [9.633, 1.125, 15.616], [5.992, 3.744, 15.154], [2.363, 2.242, 17.49], [0.519, 9.907, 19.42], [8.206, 5.404, 12.486], [2.021, 8.424, 14.57], [0.58, 1.963, 19.23], [5.221, 7.339, 14.998]]}, "run_times": ["melt and quench of 2 cells with the learned potential PET-MAD, 64 runs (161 atoms): 1,928 to 7,036 s each on 4 vCPUs (AMD EPYC, Intel Xeon).", "r²SCAN relaxation, 127 runs (161 atoms): 103 to 718 s each on 16 vCPUs (AMD EPYC, Intel Xeon).", "HSE06 single point, 4 runs (161 atoms): 745 to 790 s each on 16 vCPUs (AMD EPYC, Intel Xeon)."]}